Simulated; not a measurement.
{"formula": "La2TmInO6", "space_group": "P2_1/c", "property": "relaxed structure and formation energy", "method": {"name": "r²SCAN", "program": "our DFT code", "known_error": "On compounds of trivalent lanthanides with 4f in the core in our tests, it missed measured volumes by 1.5% and five formation enthalpies by 0.1 eV per atom on average. Its competing phases and elements may have used any of our builds. Put on one zero, their energies agreed within 0.13 meV per atom in nine of ten, but about one magnetic run in fifty ended in another state."}, "notes": ["A learned potential took the relaxation's first steps, and DFT finished it. No distortion of lower symmetry was looked for, except any that an order of spins or orbitals brings, so the crystal may be unstable against one.", "The hull is built from a list of measured and predicted phases of these elements, in the same method. Most of those were relaxed by a learned potential and then loosely by DFT, which in a few left the potential's cell as it was.", "A label such as O1 counts that element's sites, in the structure's order.", "Our list of phases has no other structure of this formula, so none was compared.", "Tm is calculated as trivalent, with its 4f electrons held in the core, so their moment and levels are left out. Its PAW file is pslibrary's, regenerated with an added f projector that was set by agreement with VASP.", "Holding 4f in the core leaves false steps in formation energy from one lanthanide to the next. In our tests against measurement, and relative to La₂O₃, the sesquioxides in plain r²SCAN are bound too weakly by 0.4 eV for each Pr, 0.25 for Nd and 0.1 for Sm, and too strongly by up to 0.1 for Tb to Er and 0.2 for Tm. Gd's and Lu's, with 4f in the valence, are 0.15 and 0.2 too weak on that scale. The steps are smaller in alloys. The energy above the hull mostly cancels these steps. A frozen 4f shell overstates the lanthanides' contraction. In our r²SCAN tests against measured cells, insulators' volumes were typically 2% too large with Pr or Nd and 1 to 2% too small with Dy to Tm, against 0.5% too large with Y, La or Lu. Tm's empty 4f level may really lie below the conduction band, and narrow the gap.", "The gap in r²SCAN is usually too narrow, unless a real 4f level lies inside it."], "values": {"formation_energy_eV_per_atom": -3.325, "energy_above_hull_meV_per_atom": 0, "band_gap_eV": 4.68, "gap_is_direct": false, "least_direct_gap_eV": 4.98, "density_g_per_cm3": 7.59, "volume_Å3_per_atom": 14.39, "magnetic_order_without_4f_moments": "none", "dimensions_of_bonding": 3, "is_polar": false, "nearest_neighbours_Å": {"In–O": 2.17, "Tm–O": 2.19, "La–O": 2.37}, "neighbours": {"La": "8 O at 2.37 to 3.02 Å [1 more O at 3.53 Å]", "Tm": "6 O (2 at 2.19, 2 at 2.21 and 2 at 2.22 Å) [TmO₆ octahedron]", "In": "6 O (2 at 2.17, 2 at 2.18 and 2 at 2.20 Å) [InO₆ octahedron]", "O1": "1 In at 2.20 Å, 1 Tm at 2.22 Å and 2 La at 2.37 and 2.52 Å", "O2": "1 In at 2.17 Å, 1 Tm at 2.21 Å and 3 La (1 at 2.40, 1 at 2.73 and 1 at 3.02 Å)", "O3": "1 In at 2.18 Å, 1 Tm at 2.19 Å and 3 La (1 at 2.40, 1 at 2.75 and 1 at 2.98 Å)"}, "shortest_distances_of_other_pairs_Å": {"La–In": 3.39, "La–Tm": 3.4}, "lowest_mixture_of_other_formulas": [{"formula": "LaInO3", "space_group": "Pnma", "share_of_atoms": 0.5, "formation_energy_eV_per_atom": -2.798, "structure_is_from": "the Materials Project"}, {"formula": "LaTmO3", "space_group": "Pnma", "share_of_atoms": 0.5, "formation_energy_eV_per_atom": -3.853, "structure_is_from": "the Materials Project"}], "energy_above_that_mixture_meV_per_atom": 0}, "structure": {"cell": {"a": 5.779, "b": 5.98, "c": 10.111, "beta": 124.54}, "sites": [["La", "4e", 0.266, 0.0509, 0.7508], ["Tm", "2a", 0, 0, 0], ["In", "2d", 0.5, 0, 0.5], ["O", "4e", 0.1344, 0.0477, 0.2515], ["O", "4e", 0.2609, 0.6973, 0.0626], ["O", "4e", 0.3676, 0.1986, 0.0612]], "relaxed_in": "r²SCAN", "before_relaxation": {"source": "a calculated one from the Alexandria database", "space_group": "P2_1/c", "cell": {"a": 5.811, "b": 6.018, "c": 10.199, "beta": 124.32}, "sites": [["La", "4e", 0.2674, 0.0509, 0.7514], ["Tm", "2a", 0, 0, 0], ["In", "2d", 0.5, 0, 0.5], ["O", "4e", 0.1283, 0.0525, 0.2504], ["O", "4e", 0.2636, 0.6977, 0.066], ["O", "4e", 0.37, 0.1975, 0.0634]]}}, "notes_on_the_results": {"notes": ["Through its 8 O, La shares faces with 1 Tm and 1 In, edges with 4 La, 2 Tm and 2 In, and corners with 6 La, 1 Tm and 1 In. Through its 6 O, Tm shares faces with 2 La, edges with 4 La, and corners with 2 La and 6 In. Through its 6 O, In shares faces with 2 La, edges with 4 La, and corners with 2 La and 6 Tm.", "The formation energy is relative to double hcp La, hcp Tm (taken without spin, though weak 5d moments would lower that metal by about 25 meV per atom in r²SCAN with 4f frozen), tetragonal In and O₂ molecules.", "No moments survive from a start with parallel spins.", "The band gap is indirect, from the zone-boundary point k = (0.5, 0, 0) to Γ. The least direct gap lies at Γ. Here k is in the reciprocal axes of the conventional cell."]}, "run_times": {"relaxation_and_ground_state": ["The learned potential PET-OMat, first guess at the structure, which DFT may not use (20 atoms): 11 s on 4 vCPUs (Intel Xeon).", "Our DFT code, r²SCAN single point (20 atoms, 36 k-points, spin-polarised): 19 s on 4 vCPUs (AMD EPYC).", "Our DFT code, r²SCAN single point (20 atoms, 140 k-points): 7 s on 16 vCPUs (AMD EPYC).", "Our DFT code, r²SCAN relaxation (20 atoms, 36 k-points, 6 steps): 12 s on 16 vCPUs (AMD EPYC).", "Our DFT code, r²SCAN single point with band energies (20 atoms, 36 k-points, bands at 97 k-points): 7 s on 16 vCPUs (AMD EPYC).", "Our DFT code, r²SCAN single point with band energies (20 atoms, 36 k-points, bands at 20 k-points): 11 s on 4 vCPUs (AMD EPYC).", "Together these used 9.7 vCPU-minutes."]}}